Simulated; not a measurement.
{"formula": "BaB2S6", "space_group": "Cmce", "property": "spin–orbit splittings at the band edges", "method": {"name": "r²SCAN with spin–orbit coupling", "program": "dft", "known_error": "In our tests on 11 semiconductors with no atom heavier than tellurium, r²SCAN's split-off energies were typically 5% under the measured ones (in Carrier and Wei, arXiv:cond-mat/0403409), while its gaps are usually too narrow, and its spin splittings have had only one test against measurement (Sakano et al., arXiv:1205.3005)."}, "notes": ["The bands, and so the gap, were made self-consistent with spin–orbit coupling, with no atom moved.", "The crystal has an inversion, which with time reversal keeps every level twofold, so no band's spins are split.", "Coordinates of k are in the reciprocal axes of the conventional cell.", "The remaining notes are on the crystal's structure and ground state.", "The gap in r²SCAN is typically 20 to 30% too narrow, by our tests."], "values": {"r²SCAN_gap_without_the_coupling_eV": 2.75, "r²SCAN_gap_with_the_coupling_eV": 2.75, "valence_top_at": "zone-boundary point k = (1, 0, 0)", "conduction_bottom_at": "Γ", "valence_spin_splitting_meV": 0, "valence_spin_splitting_coefficient_α_eV_Å": 0, "conduction_spin_splitting_meV": 0, "conduction_spin_splitting_coefficient_α_eV_Å": 0}, "structure": {"cell": {"a": 10.687, "b": 7.316, "c": 9.906}, "sites": [["Ba", "4a", 0, 0, 0], ["B", "8d", 0.3857, 0, 0], ["S", "8f", 0, 0.091, 0.3649], ["S", "16g", 0.2115, 0.1872, 0.5855]], "relaxed_in": "r²SCAN", "starting_structure": "a guess, made by putting other elements into another crystal's structure, and relaxing or resizing it with learned potentials"}, "ground_state": {"method": "r²SCAN", "program": "dft", "energy_above_hull_meV_per_atom": 0, "magnetic_order": "none"}, "notes_on_the_results": {"notes": ["Without the coupling, neither edge is a threefold level that lies clear of the other bands, so no split-off energy is given."]}, "run_times": {"this_property": ["r²SCAN+SOC single point with band energies (18 atoms, 32 k-points, with a search for the band edges over many further k-points): 18 s on 16 vCPUs (AMD EPYC)."]}}